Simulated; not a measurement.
{"formula": "Pb2MgReO6", "space_group": "Fm-3m", "property": "magnetic ground state among collinear orders", "method": {"name": "r²SCAN", "program": "dft", "known_error": "On oxides and halides that come out as metals without a U in our tests, it told rightly whether a magnet has a net moment or is an antiferromagnet in 25 of 44, and gave moments to 32 of 38 that have no magnetic order. Its competing phases and elements may have used one too. Put on one zero, their energies agreed within 0.13 meV per atom in nine of ten, but about one magnetic run in fifty ended in another state."}, "notes": ["The moments are spins alone, and a site's is that within a sphere whose radius is about 0.4 of its atom's shortest bond. That holds only a third to three quarters of a 4d or 5d ion's spin.", "The values with spin–orbit coupling rest on a further run, with no atom moved and the spins started along c. All the others leave it out.", "The polarisation is averaged over about 0.1 eV.", "Without a U, r²SCAN can turn an insulating oxide or halide with moments into a metal.", "The magnetic orders were compared without spin–orbit coupling, which is strong on Re, and can change which is lowest.", "r²SCAN can give a metal moments that are too large, or that the real one lacks, and can choose the wrong order."], "caution": "Some of these results are doubtful; see the notes after them.", "structure": {"cell": {"a": 7.947}, "sites": [["Pb", "8c", 0.25, 0.25, 0.25], ["Mg", "4a", 0, 0, 0], ["Re", "4b", 0.5, 0.5, 0.5], ["O", "24e", 0.2596, 0, 0]], "relaxed_in": "r²SCAN", "starting_structure": "a calculated one from the Materials Cloud three-dimensional crystals database, as copied in the data set Massive Atomic Diversity"}, "values": {"magnetic_order": "ferromagnetic", "kind_of_order_is_decided_in_this_method": true, "net_moment_μB_per_formula_unit": 1.0, "magnetisation_T": 0.093, "site_moments_μB": {"Re": 0.48}, "spin_polarisation_at_fermi_level_percent": 96, "whole_band_gap_of_the_insulating_spin_eV": 2.26, "with_spin_orbit": {"sizes_of_spin_moments_μB": {"Re": 0.45}, "net_spin_moment_μB_per_formula_unit": 0.95}, "without_it_on_the_same_k_points": {"sizes_of_spin_moments_μB": {"Re": 0.48}, "net_spin_moment_μB_per_formula_unit": 1.0}, "list_of_orders": [{"order": "parallel spins", "energy_meV_per_magnetic_atom": 0}, {"order": "spins opposed in half of the Re–Re pairs at 5.62 Å (0.4 μB on Re)", "energy_meV_per_magnetic_atom": 1.9}, {"order": "spins opposed in 7/12 of the Re–Re pairs at 5.62 Å (0.3 μB on Re)", "energy_meV_per_magnetic_atom": 17.6}, {"order": "spins opposed in 2/3 of the Re–Re pairs at 5.62 Å (0.2 μB on Re)", "energy_meV_per_magnetic_atom": 24}]}, "ground_state": {"method": "r²SCAN", "program": "dft", "energy_above_hull_meV_per_atom": 18}, "notes_on_the_results": {"notes": ["By their coarse meshes of k-points, the list's energies can be several meV off.", "This is the lowest state found from nine collinear starts. The list's distances and energies, per Re, are from rougher runs with fewer k-points, on the structure relaxed from parallel spins. With the two compared states relaxed and with the full k-points, the best other state lies 8.9 meV per Re higher. The list leaves out the state without moments, which lies at +30.", "The Re ions lie on a symmetry axis and, by a rough count from the net moment, may have their d level partly filled. Uniform strains that split it led to no clearly lower state, but no run started from a Jahn–Teller distortion that alternates from ion to ion. So r²SCAN could have missed a gap that needs such a distortion, or an order of the orbitals or charges.", "It is a half-metal, with its gap in the minority spin."]}}